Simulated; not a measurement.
{"formula": "Pd2PtAu2", "space_group": "R-3m", "property": "magnetic ground state among collinear orders", "method": {"name": "r²SCAN", "program": "dft", "known_error": "On metals with no moment on V to Ni or in an f shell in our tests, it told rightly whether a magnet has a net moment or is an antiferromagnet in 4 of 7, gave moments to 7 of 18 that have no magnetic order, and made weak magnets' moments several times too large. Its competing phases and elements may have used any of our builds. Put on one zero, their energies agreed within 0.13 meV per atom in nine of ten, but about one magnetic run in fifty ended in another state."}, "notes": ["The moments are spins alone, and a site's is that within a sphere whose radius is about 0.4 of its atom's shortest bond.", "The values with spin–orbit coupling rest on a further run, with no atom moved and the spins started along c. All the others leave it out.", "The magnetic orders were compared without spin–orbit coupling, which is strong on Pt, and can change which is lowest."], "caution": "Some of these results are doubtful; see the notes after them.", "structure": {"cell": {"a": 2.823, "c": 34.812}, "sites": [["Pd", "6c", 0, 0, 0.3977], ["Pt", "3a", 0, 0, 0], ["Au", "6c", 0, 0, 0.2023]], "relaxed_in": "r²SCAN", "starting_structure": "a calculated one from the Alexandria database"}, "values": {"magnetic_order": "antiferromagnetic", "kind_of_order_is_decided_in_this_method": false, "net_moment_μB_per_formula_unit": 0.0, "site_moments_μB": {"Pd": [0.26, -0.26], "Pt": [0.37, -0.37]}, "with_spin_orbit": {"sizes_of_spin_moments_μB": {"Pd": 0.11, "Pt": 0.14}}, "without_it_on_the_same_k_points": {"sizes_of_spin_moments_μB": {"Pd": 0.27, "Pt": 0.34}}, "list_of_orders": [{"order": "parallel spins", "energy_meV_per_magnetic_atom": 0}, {"order": "the ground state's order (spins opposed in all of the Pd–Pd pairs at 7.16 Å)", "energy_meV_per_magnetic_atom": 0.4}, {"order": "no moments", "energy_meV_per_magnetic_atom": 4.7}]}, "ground_state": {"method": "r²SCAN", "program": "dft", "energy_above_hull_meV_per_atom": 55}, "notes_on_the_results": {"notes": ["By their coarse meshes of k-points, the list's energies can be several meV off.", "The magnetic order is undecided, since the lowest states are too close to rank with confidence. One of them has a net moment of 0.8 μB per formula unit, and the values are for another. Spins are parallel out to 6.89 Å, and opposed in all of the Pd–Pd pairs at 7.13 Å and in none at 7.39 Å. The spins form (001) layers 2.2 to 7.1 Å apart, three up and three down. DFT often gives a metal weak moments that the real one lacks, so this one's may not be real.", "This is the lowest state found from ten collinear starts. The list's distances and energies, per Pd or Pt atom, are from rougher runs with fewer k-points, on the structure relaxed from parallel spins. With the two compared states relaxed and with the full k-points, this state lies 0.5 meV per Pd or Pt atom below parallel spins.", "Spin–orbit coupling takes the ground state's density of states at the Fermi level from 0.83 to 1.08 per eV per atom. So large a change may come from a sharp peak, and is then unreliable."]}}